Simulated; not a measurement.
{"material": "amorphous SiO₂/largely crystalline HfO₂ with an oxide layer of 50% Sr and 50% Zr", "family": "dipole layers between amorphous silica and largely crystalline hafnia", "design": {"dopant": "Zr", "codopant": "Sr", "share": 50}, "added_cations_1e14_per_cm2": {"Sr": 3.63, "Zr": 3.63}, "method": "Learned potentials made this structure. NEP89 quenched the two films, and PET-MAD relaxed them, and then, with every mass set to 25 u, melted the middle of the stack at 5000 K, held it at 3200 K for 4.5 ps, cooled it to 1400 K in 9 ps and then to 100 K, and relaxed it. r²SCAN at 500 eV (PAW, Γ point, dipole correction) then relaxed it for up to 12 steps, towards 0.12 eV/Å. Atoms tagged 0 stayed where the potentials put them, and those tagged 2 moved as one body. The undoped stacks' and crystalline oxides' values were calculated beforehand in the DFT code, with the same PAW files. A threshold shift is the vacuum step of a blank, which is the same stack with a layer of HfO₂, less this stack's.", "check_against_measurements": "This method missed its check: for six elements, differences between mean shifts were 0.32 V off, where 0.25 was allowed and predicting no change gives 0.44. That supports a large change's direction, and not its size. The other quantities are unchecked. Measured with Sr alone, in other stacks: the most negative of five caps of unknown dose (Kirsch et al., Applied Physics Letters, 2008), whose shifts were 0.25 to 0.6 V in size (Sivasubramani et al., VLSI Symposium 2007). No measured shift was compared for Zr.", "limits": "There is no silicon channel, gate metal or fixed charge, and the layer was put at the interface by hand. The potentials have no explicit long-range electrostatics. PET-MAD's energies favour large dipoles more than r²SCAN's do, so it probably exaggerates differences between layers. The slab's free faces can set its gap. The melt's height is fixed by an assumed volume for each oxide, which the added thickness mostly repeats.", "note": "This is one small glass. Its step scatters from glass to glass by 0.6 to 1.2 V, depending on the layer, so only the mean of many is a prediction. A state's shares are as the DFT code divides it among the atoms, and another division would give other shares.", "zero_of_the_shifts": "The blank only adds HfO₂ to HfO₂, which should shift nothing, yet its vacuum step lies 0.26 ± 0.05 V from that of the stack with no layer, for an unknown cause. So the zero of these shifts is unsure by about that much, and those from the blank were mostly more negative than the measured ones.", "threshold_shift_of_all_cells_V": {"mean": -0.602, "standard_error": 0.078, "cells": 128, "mean_from_the_stack_with_no_layer": -0.338}, "r2SCAN": {"vacuum_step_hafnia_less_silica_eV": -1.12, "slab_gap_eV": 3.853, "highest_filled_state_shares": {"O": 0.94, "Si": 0.01, "Hf": 0.01, "Zr": 0.02, "Sr": 0.02}, "lowest_empty_state_shares": {"O": 0.4, "Si": 0.0, "Hf": 0.6, "Zr": 0.0, "Sr": 0.0}, "threshold_shift_V": 0.386, "largest_force_left_eV_per_angstrom": 0.11, "dopants": {"Sr": {"effective_coordination_number": 5.29, "oxygen_bond_angstrom": 2.563, "share_of_its_oxygens_on_Si": 0.29, "share_of_its_oxygens_on_Hf": 0.59}, "Zr": {"effective_coordination_number": 4.54, "oxygen_bond_angstrom": 2.046, "share_of_its_oxygens_on_Si": 0.24, "share_of_its_oxygens_on_Hf": 0.53}}, "Si_O_Si_bridges": 44, "oxygens_on_one_Si": 8, "O_O_bonds": 0}, "structure_from_the_learned_potentials": {"cell_angstrom": [10.5, 10.5, 29.0], "elements": "O O Si O O O O O O O Si O O O Si Si O O Si Si O O Si Si O O Si O Si Si O Si Si Si Si Si O Si Si O Si O Si O O O O O Si O O O O O O Si O O O O O O O Si O O Si O O O O O O Hf Hf Hf O O O Hf O O O O O Hf O O O Hf Hf Hf O O O Hf O O O O O Hf O O O O O O O Hf O O O O Hf O Hf O O Hf Hf O O O Hf O O O O O Hf O Hf Hf Hf Hf O Hf O O O Hf O Hf O O Zr Sr O O O O Zr Sr Zr O O O O O Sr Sr Zr O", "tags": "10100010110100101111011010000011100011111111101011110000100000100001011122112221211122111112122221211212212122121111121221112222222111121112222111111111111111111111", "positions_angstrom": [[8.563, 8.883, 9.941], [10.096, 2.97, 6.016], [1.216, 9.79, 11.161], [10.276, 7.886, 8.14], [8.275, 9.634, 7.496], [0.673, 5.413, 7.258], [8.207, 4.48, 10.423], [6.567, 9.819, 5.351], [1.102, 6.313, 9.693], [8.61, 3.519, 16.249], [7.968, 6.648, 6.365], [6.389, 6.618, 13.547], [10.433, 0.871, 7.561], [6.603, 4.826, 8.357], [6.558, 7.286, 12.133], [10.237, 1.318, 6.006], [4.084, 4.583, 12.689], [6.275, 1.408, 15.392], [9.638, 1.215, 12.134], [1.468, 4.99, 10.536], [8.426, 7.992, 5.51], [3.753, 2.33, 11.17], [4.823, 3.343, 11.942], [3.906, 7.888, 7.915], [3.593, 6.876, 11.465], [9.047, 0.356, 5.382], [1.273, 0.52, 8.392], [5.052, 3.951, 6.536], [8.095, 9.594, 5.883], [8.754, 8.41, 8.448], [0.731, 0.653, 11.957], [4.023, 8.349, 11.03], [3.177, 2.685, 9.682], [2.573, 0.771, 5.852], [4.541, 2.48, 6.987], [5.128, 10.182, 6.016], [2.786, 9.4, 11.565], [5.546, 5.841, 16.711], [9.022, 8.91, 11.483], [3.102, 2.182, 14.359], [6.715, 4.954, 10.013], [5.459, 8.564, 11.798], [3.117, 5.867, 12.644], [2.694, 4.24, 9.762], [1.694, 5.369, 12.074], [2.347, 10.496, 7.288], [3.832, 0.28, 16.374], [4.578, 6.407, 7.766], [9.407, 3.488, 10.033], [0.268, 3.96, 10.701], [5.71, 3.896, 10.704], [9.213, 2.039, 10.774], [7.896, 7.128, 7.934], [5.435, 1.147, 6.698], [3.135, 2.264, 6.19], [9.962, 4.317, 6.979], [9.345, 1.92, 13.568], [4.354, 2.448, 8.593], [2.32, 7.533, 7.677], [6.473, 6.124, 6.008], [8.878, 5.3, 6.255], [1.109, 0.936, 5.171], [4.094, 8.488, 9.424], [0.96, 6.769, 8.152], [9.624, 3.639, 8.425], [4.681, 8.892, 6.902], [5.628, 5.337, 7.159], [1.898, 1.796, 9.199], [3.78, 10.468, 5.092], [8.724, 10.368, 12.104], [0.557, 4.848, 15.329], [1.06, 9.929, 9.56], [5.713, 5.664, 21.897], [6.968, 2.162, 23.478], [8.706, 3.712, 18.358], [5.986, 2.161, 19.757], [8.436, 5.666, 22.084], [5.714, 2.163, 21.896], [5.676, 0.413, 23.853], [3.05, 7.682, 18.109], [5.674, 7.419, 23.853], [2.114, 2.174, 18.114], [1.841, 3.972, 19.914], [9.623, 5.626, 18.256], [0.421, 3.915, 23.845], [9.552, 7.414, 22.371], [1.9, 0.456, 20.023], [9.81, 7.399, 20.173], [7.402, 2.062, 18.223], [3.413, 0.522, 18.309], [8.539, 0.413, 18.582], [6.97, 9.161, 23.478], [7.094, 0.372, 20.054], [3.188, 2.165, 22.093], [5.716, 9.159, 21.895], [9.551, 3.914, 22.37], [0.422, 0.414, 23.846], [7.112, 7.288, 19.743], [8.438, 9.163, 22.085], [4.578, 3.911, 20.266], [8.844, 0.348, 16.441], [4.3, 7.417, 22.383], [7.031, 6.449, 17.092], [8.118, 7.412, 23.901], [2.863, 3.914, 23.905], [4.439, 7.04, 16.535], [5.675, 3.917, 23.854], [4.568, 7.346, 20.188], [8.115, 3.914, 23.897], [1.713, 9.163, 23.478], [9.84, 3.887, 20.185], [0.421, 7.414, 23.846], [7.299, 9.237, 18.145], [9.881, 9.209, 18.343], [5.894, 5.689, 19.885], [4.668, 2.241, 18.246], [0.803, 2.175, 19.799], [0.464, 5.658, 21.889], [4.971, 5.212, 18.137], [1.714, 5.662, 23.477], [6.97, 5.664, 23.478], [1.82, 7.501, 19.768], [4.609, 0.449, 20.158], [4.542, 9.142, 18.315], [9.551, 0.415, 22.372], [3.186, 9.167, 22.092], [2.862, 0.415, 23.908], [3.187, 5.666, 22.091], [0.461, 2.162, 21.891], [8.117, 0.413, 23.9], [4.302, 0.415, 22.384], [9.826, 0.423, 20.245], [8.573, 7.472, 18.239], [0.764, 9.269, 19.853], [5.937, 9.117, 19.784], [4.302, 3.917, 22.381], [2.215, 5.686, 18.086], [3.322, 3.868, 18.462], [7.148, 4.093, 19.644], [0.463, 9.16, 21.89], [8.434, 2.164, 22.084], [1.715, 2.164, 23.477], [2.86, 7.414, 23.906], [0.638, 5.714, 19.713], [2.937, 6.508, 14.081], [8.13, 7.825, 12.231], [8.187, 1.811, 15.332], [1.121, 2.445, 15.759], [6.472, 6.401, 10.725], [9.972, 2.105, 18.27], [0.866, 10.417, 15.198], [1.758, 7.631, 16.426], [4.758, 2.832, 15.058], [2.902, 10.396, 14.09], [2.158, 5.693, 15.771], [3.228, 3.985, 16.348], [9.28, 7.771, 16.28], [5.745, 4.666, 15.631], [1.922, 9.452, 18.042], [0.141, 8.649, 11.608], [5.853, 9.423, 16.197], [8.339, 5.788, 14.973], [0.318, 9.09, 16.447], [5.609, 2.676, 13.165]]}, "structure_after_r2SCAN": {"cell_angstrom": [10.5, 10.5, 29.0], "elements": "O O Si O O O O O O O Si O O O Si Si O O Si Si O O Si Si O O Si O Si Si O Si Si Si Si Si O Si Si O Si O Si O O O O O Si O O O O O O Si O O O O O O O Si O O Si O O O O O O Hf Hf Hf O O O Hf O O O O O Hf O O O Hf Hf Hf O O O Hf O O O O O Hf O O O O O O O Hf O O O O Hf O Hf O O Hf Hf O O O Hf O O O O O Hf O Hf Hf Hf Hf O Hf O O O Hf O Hf O O Zr Sr O O O O Zr Sr Zr O O O O O Sr Sr Zr O", "tags": "10100010110100101111011010000011100011111111101011110000100000100001011122112221211122111112122221211212212122121111121221112222222111121112222111111111111111111111", "positions_angstrom": [[8.523, 8.889, 9.932], [10.096, 2.97, 6.016], [1.198, 9.683, 11.075], [10.276, 7.886, 8.14], [8.275, 9.634, 7.496], [0.673, 5.413, 7.258], [8.2, 4.43, 10.423], [6.567, 9.819, 5.351], [1.066, 6.286, 9.686], [8.841, 3.504, 15.866], [7.968, 6.648, 6.365], [6.354, 6.874, 13.684], [10.433, 0.871, 7.561], [6.603, 4.826, 8.357], [6.526, 7.291, 12.17], [10.237, 1.318, 6.006], [4.182, 4.556, 12.583], [6.515, 1.04, 15.057], [9.709, 1.167, 12.009], [1.446, 4.948, 10.5], [8.426, 7.992, 5.51], [3.73, 2.282, 11.142], [4.853, 3.232, 11.92], [3.906, 7.888, 7.915], [3.665, 6.736, 11.151], [9.047, 0.356, 5.382], [1.273, 0.52, 8.392], [5.052, 3.951, 6.536], [8.095, 9.594, 5.883], [8.754, 8.41, 8.448], [0.764, 0.583, 11.802], [4.024, 8.274, 10.932], [3.167, 2.661, 9.668], [2.573, 0.771, 5.852], [4.541, 2.48, 6.987], [5.128, 10.182, 6.016], [2.747, 9.238, 11.459], [5.757, 5.611, 16.263], [9.008, 8.88, 11.463], [3.211, 2.069, 14.03], [6.7, 4.891, 10.025], [5.403, 8.53, 11.778], [3.234, 5.835, 12.437], [2.65, 4.203, 9.701], [1.766, 5.319, 12.018], [2.347, 10.496, 7.288], [4.127, 0.375, 15.895], [4.578, 6.407, 7.766], [9.401, 3.448, 10.013], [0.226, 3.951, 10.734], [5.721, 3.784, 10.651], [9.235, 1.954, 10.646], [7.896, 7.128, 7.934], [5.435, 1.147, 6.698], [3.135, 2.264, 6.19], [9.962, 4.317, 6.979], [9.518, 1.952, 13.401], [4.354, 2.448, 8.593], [2.32, 7.533, 7.677], [6.473, 6.124, 6.008], [8.878, 5.3, 6.255], [1.109, 0.936, 5.171], [4.159, 8.561, 9.363], [0.96, 6.769, 8.152], [9.624, 3.639, 8.425], [4.681, 8.892, 6.902], [5.628, 5.337, 7.159], [1.882, 1.775, 9.209], [3.78, 10.468, 5.092], [8.759, 10.34, 12.098], [0.757, 4.835, 14.914], [1.056, 9.854, 9.482], [5.91, 5.551, 21.409], [7.165, 2.049, 22.99], [8.921, 3.622, 17.915], [6.204, 2.072, 19.241], [8.633, 5.553, 21.595], [5.911, 2.05, 21.408], [5.873, 0.3, 23.365], [3.294, 7.568, 17.722], [5.871, 7.306, 23.364], [2.335, 2.039, 17.696], [2.033, 3.857, 19.499], [9.85, 5.518, 17.782], [0.618, 3.802, 23.356], [9.749, 7.302, 21.883], [2.125, 0.353, 19.607], [9.999, 7.266, 19.7], [7.63, 1.936, 17.67], [3.64, 0.419, 17.843], [8.776, 0.288, 18.109], [7.167, 9.048, 22.99], [7.299, 0.279, 19.551], [3.385, 2.052, 21.604], [5.913, 9.047, 21.407], [9.748, 3.802, 21.882], [0.619, 0.301, 23.357], [7.31, 7.195, 19.292], [8.635, 9.051, 21.596], [4.786, 3.767, 19.802], [9.226, 0.237, 16.027], [4.497, 7.304, 21.894], [7.22, 6.277, 16.671], [8.314, 7.3, 23.413], [3.06, 3.802, 23.416], [4.609, 6.802, 16.132], [5.872, 3.804, 23.365], [4.749, 7.237, 19.654], [8.312, 3.802, 23.409], [1.91, 9.05, 22.99], [10.04, 3.793, 19.724], [0.618, 7.301, 23.357], [7.53, 9.112, 17.658], [10.105, 9.075, 17.91], [6.112, 5.584, 19.401], [4.912, 2.174, 17.701], [1.013, 2.062, 19.339], [0.661, 5.546, 21.4], [5.168, 5.052, 17.719], [1.911, 5.549, 22.989], [7.166, 5.552, 22.99], [2.019, 7.41, 19.333], [4.819, 0.351, 19.636], [4.788, 9.038, 17.768], [9.748, 0.302, 21.884], [3.383, 9.054, 21.604], [3.059, 0.302, 23.419], [3.384, 5.553, 21.603], [0.658, 2.05, 21.402], [8.314, 0.3, 23.412], [4.499, 0.302, 21.896], [10.041, 0.318, 19.765], [8.797, 7.356, 17.815], [1.006, 9.19, 19.39], [6.153, 9.027, 19.268], [4.499, 3.804, 21.893], [2.426, 5.568, 17.696], [3.501, 3.759, 18.052], [7.337, 3.957, 19.174], [0.66, 9.047, 21.402], [8.631, 2.051, 21.596], [1.912, 2.051, 22.988], [3.057, 7.302, 23.418], [0.85, 5.605, 19.251], [3.102, 6.655, 13.783], [8.113, 7.798, 12.207], [8.302, 1.714, 15.114], [1.176, 2.364, 15.244], [6.463, 6.301, 10.837], [10.183, 2.019, 17.816], [1.129, 10.236, 14.698], [1.914, 7.496, 16.108], [4.821, 2.418, 15.025], [3.206, 10.291, 13.722], [2.387, 5.614, 15.408], [3.347, 3.847, 15.976], [9.455, 7.683, 15.843], [5.922, 4.327, 15.321], [2.183, 9.386, 17.584], [0.114, 8.564, 11.55], [6.162, 8.945, 15.593], [8.785, 5.653, 14.635], [0.512, 8.998, 15.995], [5.668, 2.497, 13.067]]}, "run_times": ["melt and quench of 2 cells with the learned potential PET-MAD, 64 runs (164 atoms): 3,184 to 4,962 s each on 4 vCPUs (AMD EPYC, Intel Xeon).", "r²SCAN relaxation, 128 runs (164 atoms): 120 to 1,260 s each on 16 vCPUs (AMD EPYC, Intel Xeon).", "HSE06 single point, 4 runs (164 atoms): 461 to 1,024 s each on 16 vCPUs (AMD EPYC, Intel Xeon)."]}